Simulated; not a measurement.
{"formula": "K6OSe2", "space_group": "P-3m1", "property": "band gap", "method": {"name": "HSE06, without phonons or spin–orbit coupling, but for the values that name the coupling", "program": "dft", "known_error": "In our tests on 150 semiconductors to which it gave 1 to 4 eV, HSE06 missed the measured gap by 0.3 eV on average, and was up to about 1 eV too narrow in ionic ones."}, "values": {"band_gap_eV": 2.82, "gap_type": "direct", "valence_top_at": "Γ", "conduction_bottom_at": "Γ", "least_direct_gap_eV": 2.82, "band_gap_with_spin_orbit_eV": 2.79}, "structure": {"cell": {"a": 7.262, "c": 5.489}, "sites": [["K", "6i", 0.1758, 0.8242, 0.2313], ["O", "1a", 0, 0, 0], ["Se", "2d", "1/3", "2/3", 0.7387]], "relaxed_in": "r²SCAN+rVV10", "starting_structure": "a calculated one from the Alexandria database"}, "ground_state": {"method": "r²SCAN+rVV10", "program": "dft", "energy_above_hull_meV_per_atom": 0, "band_gap_eV": 2.11, "magnetic_order": "none"}, "notes_on_the_results": {"notes": ["The gap with spin–orbit coupling is HSE06's, less the 0.03 eV that the coupling takes from the gap in r²SCAN on this structure."]}, "run_times": {"this_property": ["HSE06 single point with band energies (9 atoms, 60 k-points, bands at 4 k-points): 14 s on 16 vCPUs (AMD EPYC).", "r²SCAN single point, 2 runs (9 atoms): 7 s (60 k-points) and 11 s (175 k-points) on 4 vCPUs (Intel Xeon).", "r²SCAN single point with band energies, 2 runs (9 atoms, 60 k-points): 11 s (bands at 3 k-points) and 15 s (bands at 54 k-points) on 4 vCPUs (Intel Xeon).", "r²SCAN+SOC single point with band energies (9 atoms, 60 k-points, with a search for the band edges over many further k-points): 14 s on 16 vCPUs (Intel Xeon).", "Together these used 10 vCPU-minutes.", "Of these, the runs added for a study of the band edges with spin–orbit coupling (methods run: r²SCAN, r²SCAN+SOC) used 6.7 vCPU-minutes.", "A calculation may also rest on runs that weren't added for it."]}}